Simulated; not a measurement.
{"formula": "Zr6PdAl", "space_group": "I4/mmm", "property": "plasma frequency and Fermi velocity", "method": {"name": "r²SCAN", "program": "The DFT code and BoltzTraP2 26.3.1", "known_error": "In our tests on 28 metals, its plasma frequencies missed the measured ones by 13% in the median and were mostly too high, most of all in the magnets Fe and FeSn, at 1.7 and 2.6 times the measured."}, "notes": ["BoltzTraP2 interpolated the bands from 840 irreducible k-points. The sums over the Fermi surface are at 300 K, without spin–orbit coupling. The plasma frequency is Drude's, unscreened. All electrons are taken to have one mean free path λ, which isn't calculated. Correlations that make electrons heavier are left out."], "values": {"plasma_frequency_eV": 3.09, "rms_fermi_velocity_1e5_m_per_s": 2.96, "resistivity_times_mean_free_path_1e-16_ohm_m2": 16.9, "lowest_plasma_frequency_eV": 2.47, "highest_plasma_frequency_eV": 3.36, "resistivity_times_mean_free_path_along_best_axis_1e-16_ohm_m2": 14.4, "resistivity_times_mean_free_path_along_worst_axis_1e-16_ohm_m2": 26.1}, "structure": {"cell": {"a": 4.472, "c": 16.962}, "sites": [["Zr", "4e", 0, 0, 0.2494], ["Zr", "8g", 0, 0.5, 0.1152], ["Pd", "2a", 0, 0, 0], ["Al", "2b", 0, 0, 0.5]], "relaxed_in": "r²SCAN", "starting_structure": "a calculated one from the Alexandria database"}, "ground_state": {"method": "r²SCAN", "program": "dft", "energy_above_hull_meV_per_atom": 88, "magnetic_order": "none"}, "notes_on_the_results": {"notes": ["The plasma frequency is 3.36 eV in the ab plane and 2.47 along c, with a root mean square of 3.09. On their own k-mesh, these sums have 0.89 states per eV and atom at the Fermi level.", "The resistivity times λ is 14.4 × 10⁻¹⁶ Ω m² in the ab plane and 26.1 along c, with a harmonic mean of 16.9."]}, "run_times": {"this_property": ["r²SCAN single point with band energies (8 atoms, 243 k-points, bands at 60 k-points): 16 s on 4 vCPUs (AMD EPYC).", "r²SCAN single point with band energies, 6 runs (8 atoms, 243 k-points): from 7 s (bands at 157 k-points) to 15 s (bands at 320 k-points) on 16 vCPUs (AMD EPYC), summing to 67 s.", "BoltzTraP2, band interpolation and Boltzmann transport, 4 runs (8 atoms, 9 bands): from 5 s (60 irreducible k-points) to 11 s (840 irreducible k-points) on 4 vCPUs (AMD EPYC), summing to 26 s.", "Together these used 21 vCPU-minutes."]}}